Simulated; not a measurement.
{"material": "amorphous W₈₀La₂₀", "family": "amorphous metals", "design": {"base": "W", "second": "La", "second_percent": 20, "third": null, "third_percent": 0, "fourth": null, "fourth_percent": 0}, "nominal_atomic_percent": {"La": 20.0, "W": 80.0}, "method": "One cell of this glass, which learned potentials quenched from the melt and DFT then relaxed. One cell's values scatter about the glass's. So fast a quench leaves more disorder than a real glass has, and the composition may really crystallise or unmix. VASP then calculated the cells in r²SCAN at one k-point, without spin. A cell counts as relaxed if no force is over 0.15 eV/Å. For the moduli, our DFT code relaxed the atoms of this cell further, to a tolerance of 0.01 eV/Å, in r²SCAN at one k-point, at VASP's volume and with spin treated as in VASP. No atom moved by more than 0.07 Å. Our DFT code then relaxed the atoms again under each of six strains, at ±1%. A cell gives no moduli if an atom then moves by over 0.15 Å. One k-point is coarse for a metal, so a finer mesh could move the moduli either way. The moduli are Voigt's averages, an upper bound. Neighbours are counted within the mean of their solid-angle shells, and their means are over the atoms. The mean bond length averages each kind of bond's median. The formation energy is from the elements' crystals and molecules, whose runs had their own cutoff and k-meshes, with no correction.", "check_against_measurements": {"summary": "Against measurements on amorphous metals, this method's mean error, and its root-mean-square error in a change, were: density 3% high and 9% (31 cases); Young's modulus 9% low and 17% (58 cases, and 2 with no value). Over amorphous materials of all sorts, they were 1% high and 2% for 50 bond lengths, and 1% high and 13% for 53 coordination numbers. No formation energy or thermal conductivity was compared. Magnetisations were compared almost only for alloys rich in Fe, Co and Ni. The spins start parallel, so a dilute alloy can keep a moment here and really be no ferromagnet, as Co₄₅Y₅₅ did, with 0.12 T. Moduli for which DFT relaxed the atoms under strain, as here, weren't compared with measurements. In those that were, a learned potential proposed how the atoms shift, which relaxes them less fully, and so gives stiffer values. So this record's method is probably further below measured moduli, on average, than that comparison shows.", "properties": {"density": {"bar": "missed, with an error in a change of 9%, against a bar of 5.5% and 80% for predicting no change", "least_change_taken_as_resolved": "10%"}, "Young's modulus": {"bar": "unchecked", "least_change_taken_as_resolved": "22%"}}}, "caution": "Some of these results are doubtful; see the notes after them.", "atoms_in_the_cell": {"La": 20, "W": 80}, "density_g_per_cm3": 13.811, "youngs_modulus_gpa": 80.91, "mean_coordination": 12.14, "mean_bond_length_angstrom": 3.043, "formation_energy_ev_per_atom": 0.497, "bulk_modulus_gpa": 94.777, "shear_modulus_gpa": 29.796, "failures": [], "structure_from_the_learned_potential": {"cubic_cell_side_angstrom": 12.962, "positions_angstrom": {"La": [[5.278, 11.912, 12.264], [4.044, 6.353, 0.309], [2.88, 2.33, 11.581], [3.884, 0.248, 2.99], [1.016, 4.722, 5.085], [8.086, 7.278, 2.569], [11.513, 7.152, 2.42], [0.441, 12.367, 12.817], [8.972, 10.859, 3.774], [10.828, 9.46, 0.027], [6.628, 8.854, 0.299], [4.642, 5.961, 3.419], [1.759, 8.54, 3.907], [12.173, 12.071, 3.873], [2.327, 9.776, 0.692], [8.929, 12.041, 0.925], [12.913, 2.775, 2.079], [5.43, 10.142, 4.113], [0.618, 6.202, 12.692], [4.835, 3.066, 1.17]], "W": [[7.18, 5.169, 0.279], [1.723, 9.57, 8.784], [10.926, 12.551, 10.958], [1.048, 1.179, 5.559], [0.787, 0.809, 9.746], [7.727, 2.075, 0.473], [10.422, 1.698, 12.917], [4.126, 4.174, 6.246], [6.722, 0.493, 5.312], [12.306, 8.625, 8.088], [11.171, 4.468, 11.806], [10.676, 9.78, 9.734], [2.407, 11.845, 5.296], [11.378, 6.948, 10.368], [5.875, 4.127, 11.145], [7.725, 3.095, 9.242], [2.118, 12.312, 7.769], [8.48, 9.616, 8.315], [9.336, 6.213, 4.996], [5.996, 6.764, 10.901], [5.623, 5.198, 8.475], [5.841, 9.477, 7.348], [9.985, 7.173, 7.912], [10.21, 8.743, 5.779], [10.908, 2.019, 9.875], [1.658, 7.506, 6.964], [9.385, 6.43, 12.489], [8.479, 0.555, 10.904], [3.383, 8.632, 11.078], [6.628, 5.482, 5.443], [4.228, 1.345, 6.379], [8.814, 3.466, 11.573], [4.357, 6.917, 6.354], [6.095, 1.511, 10.898], [11.454, 2.148, 5.179], [2.14, 2.237, 7.766], [7.742, 11.329, 6.531], [8.327, 5.629, 10.134], [3.444, 5.438, 10.52], [1.318, 7.038, 9.79], [8.645, 3.147, 5.042], [7.581, 8.008, 5.866], [0.344, 4.259, 9.999], [4.075, 10.61, 9.218], [6.197, 9.265, 10.202], [12.592, 3.034, 7.728], [0.488, 10.412, 6.407], [12.016, 0.416, 7.232], [7.694, 4.063, 2.763], [12.103, 7.007, 5.573], [10.874, 4.604, 6.344], [8.714, 8.186, 10.588], [10.746, 11.044, 6.868], [9.849, 1.868, 2.682], [6.673, 11.642, 9.225], [10.479, 4.491, 9.068], [12.592, 11.494, 9.108], [9.433, 0.363, 5.674], [3.234, 9.656, 6.594], [2.181, 11.52, 10.683], [4.031, 7.665, 8.809], [7.348, 1.265, 2.886], [9.602, 2.279, 7.457], [5.724, 2.916, 4.299], [7.001, 7.314, 8.331], [2.521, 4.976, 8.201], [9.525, 12.462, 8.668], [8.504, 10.821, 11.009], [10.657, 4.462, 3.656], [4.94, 11.869, 6.85], [9.798, 4.238, 1.151], [3.08, 2.581, 4.447], [12.656, 5.849, 7.946], [6.895, 0.823, 7.993], [0.211, 9.3, 10.868], [4.722, 2.862, 8.837], [12.697, 2.252, 11.738], [8.331, 5.066, 7.333], [6.624, 3.026, 6.816], [4.162, 0.35, 9.251]]}}, "structure_relaxed_by_dft": {"cubic_cell_side_angstrom": 12.811, "positions_angstrom": {"La": [[5.095, 11.744, 12.107], [3.986, 6.345, 0.302], [2.827, 2.268, 11.451], [4.18, 0.058, 2.883], [0.998, 4.652, 4.967], [7.898, 7.27, 2.585], [11.443, 7.095, 2.352], [0.376, 12.401, 0.313], [8.78, 10.764, 3.733], [10.705, 9.403, 0.149], [6.454, 8.724, 0.268], [4.434, 5.694, 3.261], [1.308, 8.655, 3.826], [12.001, 12.015, 3.774], [2.108, 9.763, 0.71], [8.584, 11.834, 0.918], [0.147, 2.842, 2.118], [5.234, 9.717, 4.004], [0.737, 6.148, 12.645], [4.842, 2.925, 1.1]], "W": [[7.173, 5.042, 0.219], [1.688, 9.468, 8.564], [10.848, 12.386, 10.902], [1.049, 1.12, 5.463], [0.742, 0.779, 9.652], [7.76, 2.006, 0.514], [10.403, 1.641, 0.031], [4.035, 4.147, 6.078], [6.621, 0.481, 5.241], [12.118, 8.587, 7.951], [11.245, 4.391, 11.717], [10.564, 9.633, 9.711], [2.423, 11.702, 5.087], [11.301, 6.849, 10.334], [5.761, 4.051, 10.95], [7.642, 3.06, 9.168], [2.082, 12.21, 7.637], [8.46, 9.522, 8.22], [9.248, 6.167, 4.932], [5.871, 6.646, 10.766], [5.555, 5.17, 8.322], [5.72, 9.33, 7.261], [9.886, 7.072, 7.799], [10.142, 8.675, 5.669], [10.823, 2.004, 9.876], [1.587, 7.393, 6.829], [9.332, 6.346, 12.462], [8.433, 0.574, 10.865], [3.261, 8.591, 10.95], [6.577, 5.414, 5.28], [4.178, 1.318, 6.232], [8.777, 3.459, 11.477], [4.556, 6.847, 6.327], [5.997, 1.421, 10.616], [11.344, 2.139, 5.068], [2.125, 2.168, 7.643], [7.598, 11.178, 6.469], [8.194, 5.563, 10.015], [3.374, 5.368, 10.369], [1.307, 7.025, 9.719], [8.545, 3.125, 4.969], [7.48, 7.972, 5.809], [0.431, 4.22, 9.933], [4.037, 10.456, 9.052], [6.147, 9.158, 10.104], [12.448, 2.977, 7.686], [0.474, 10.484, 6.267], [11.887, 0.413, 7.143], [7.642, 4.05, 2.718], [11.942, 6.894, 5.504], [10.766, 4.541, 6.285], [8.629, 8.05, 10.569], [10.562, 10.981, 6.769], [9.792, 1.817, 2.724], [6.614, 11.523, 9.127], [10.391, 4.462, 9.047], [12.434, 11.371, 8.997], [9.338, 0.41, 5.595], [3.137, 9.48, 6.383], [2.046, 11.371, 10.586], [3.955, 7.61, 8.737], [7.297, 1.218, 2.883], [9.541, 2.263, 7.412], [5.655, 2.902, 4.185], [6.979, 7.26, 8.296], [2.493, 4.905, 8.044], [9.41, 12.382, 8.579], [8.423, 10.706, 10.877], [10.601, 4.402, 3.602], [4.838, 11.712, 6.704], [9.783, 4.177, 1.125], [3.03, 2.476, 4.303], [12.541, 5.8, 7.924], [6.775, 0.822, 7.861], [0.205, 9.263, 10.762], [4.617, 2.828, 8.7], [12.638, 2.165, 11.755], [8.249, 5.019, 7.245], [6.523, 3.037, 6.726], [4.045, 0.301, 9.118]]}}, "notes_on_the_results": {"known_limit": "A later test found that the cells of amorphous W₈₀La₂₀ have partly unmixed. On average, W is 97% of the atoms in a cell's richer half and 51% in the other, where a random mix would give about 87% and 73%. The means over the cells may therefore depend on their size, and needn't be a uniform film's. The mean bond length averages each kind of bond's median length, by their numbers. So it isn't a true mean, and can't show a tail of long bonds."}, "run_times": ["melt and quench on the learned potential PET-MAD-S 1.6, 6 runs (100 atoms): 4,931 to 8,180 s each on 4 vCPUs (AMD EPYC).", "tight r²SCAN relaxation in our DFT code, 6 runs (100 atoms): 55 to 128 s each on 16 vCPUs (AMD EPYC, Intel Xeon).", "r²SCAN relaxations in our DFT code at a strain of each sign, 15 runs (100 atoms): 74 to 232 s each on 16 vCPUs (AMD EPYC, Intel Xeon)."]}